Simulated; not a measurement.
{"formula": "RbK3Na2Cl6", "space_group": "C2/m", "property": "refractive index and optical absorption", "method": {"name": "r²SCAN+rVV10 by independent particles, moved to HSE06's gap, without excitons, local fields, phonons or spin–orbit coupling", "program": "dft", "known_error": "In our tests on 54 crystals with direct gaps over 1.2 eV, it missed the refractive index measured below the gap by 3% on average, while Abbe numbers were about a quarter too high, and absorption near the edge was often only half the measured."}, "notes": ["The onsets rest on HSE06's gap, which is too narrow in such halides, and leave out excitons, which lower a real edge and so take back part of that error. In our tests on five, that gap lay from 1.5 eV under the measured edge of absorption to 0.3 above it.", "The remaining notes are on the crystal's structure and ground state.", "The gap of a halide in r²SCAN+rVV10 is typically 25 to 35% too narrow, by our tests."], "values": {"refractive_index_at_long_wavelengths": 1.56, "electronic_permittivity": 2.44, "refractive_index_at_589_nm": 1.58, "birefringence_at_long_wavelengths": 0.001, "birefringence_at_589_nm": 0.001, "abbe_number": 50, "onset_of_direct_absorption_at_1_per_μm_eV": 6.4, "onset_above_band_gap_eV": 0.02, "onset_of_direct_absorption_at_10_per_μm_eV": 7.1, "direct_absorption_at_589_nm_per_μm": 0, "efficiency_of_an_ideal_solar_cell_0.5_μm_thick_by_direct_absorption_percent": 0.0}, "structure": {"cell": {"a": 18.722, "b": 4.294, "c": 8.668, "beta": 103.28}, "sites": [["Rb", "2a", 0, 0, 0], ["K", "2c", 0, 0, 0.5], ["K", "4i", 0.3364, 0, 0.1697], ["Na", "4i", 0.3283, 0, 0.6573], ["Cl", "4i", 0.1719, 0, 0.1064], ["Cl", "4i", 0.1726, 0, 0.5697], ["Cl", "4i", 0.4891, 0, 0.7332]], "relaxed_in": "r²SCAN+rVV10", "starting_structure": "a calculated one from the Alexandria database"}, "ground_state": {"method": "r²SCAN+rVV10", "program": "dft", "energy_above_hull_meV_per_atom": 36, "magnetic_order": "none"}, "notes_on_the_results": {"notes": ["Every transition is moved up by 0.76 eV, which makes the least direct gap 6.38 eV, as in HSE06. That is also its band gap.", "The transition across r²SCAN+rVV10's least direct gap, at Γ, is allowed: its Kane energy 2|p|²/m is 6.99 eV, as a mean over polarisations. That is summed over the 3 transitions within about 0.03 eV of the lowest.", "The polarisations' onsets lie close together: their spread, from where one reaches 1 per μm to where all do, is 0.02 eV.", "Up to 13 eV, the mean ε₂, smoothed by 0.1 eV, has peaks of 3.6 at 9.0 eV and 3.8 at 12.0 eV."]}, "run_times": {"this_property": ["HSE06 single point with band energies (12 atoms, 25 k-points, bands at 5 k-points): 19 s on 16 vCPUs (Intel Xeon).", "r²SCAN+rVV10 single point with independent-particle optics (12 atoms, 60 k-points, 30-point k-mesh for the optics, 114 bands, k·p interpolation between the k-points): 92 s on 4 vCPUs (Intel Xeon).", "r²SCAN+rVV10 single point with independent-particle optics (12 atoms, 60 k-points, 1 k-point for the optics, 38 empty bands): 51 s on 4 vCPUs (Intel Xeon).", "Together these used 15 vCPU-minutes."]}}